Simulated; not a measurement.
{"formula": "GdPdBi", "space_group": "F-43m", "property": "phonon spectrum", "method": {"name": "harmonic phonons by finite displacements in r²SCAN+rVV10", "program": "The DFT code for the forces and phonopy 4.13 for the interpolation, with our own scripts for the force constants and sums", "known_error": "In our tests of r²SCAN on magnetic insulators, mostly with a U, the highest optical frequency at Γ, without any longitudinal shift, was typically 1% from the measured one and at worst 35% (17 crystals), and the entropy, which lacks the spins' part, up to 22% too low (4)."}, "notes": ["The force constants are from frozen waves at 8 distinct wavevectors, on a superlattice that is at least 13 Å across.", "Its magnetic state has less symmetry than its space group, as has any distortion that comes with it, which can split modes, and where it makes two kinds of one named point, the softer is listed.", "The band gap in r²SCAN+rVV10 is too small for Born charges, so the LO–TO splitting is left out near Γ, and the top of each band of modes may be too low. So may the highest frequency, and any gap between the bands may be too wide or not be real.", "The sums over the modes are given whether or not the crystal survives to each temperature, and leave out anharmonicity, thermal expansion and the spins' part.", "An instability between the calculated wavevectors could be missed, as could a weak one to a uniform strain.", "The Debye temperature is that of a Debye spectrum with the same mean frequency, and can lie far from the usual one, which rests on the sound waves.", "The dispersion's lines are in the reciprocal axes of the conventional cell, and run from Γ up to the wave that doubles the primitive cell. A point with * is interpolated, which is least sure for the lowest branches, and can make a real mode imaginary. The moments make some equivalent directions unlike. Each line is only one of those, and its indices don't say which. Without the LO–TO splitting, its longitudinal modes may be too low at ζ = 0, and any interpolated point is less sure.", "The vibrations are calculated without spin–orbit coupling, which can shift them with such heavy atoms.", "The remaining notes are on the crystal's structure and ground state.", "The ground state's two gaps alone don't show whether spin–orbit coupling has inverted the bands.", "Without spin–orbit coupling, the gap in r²SCAN+rVV10 of a compound of Pb, Bi or Po can be far wider than the real one, as it is in PbTe and Bi₂Te₃.", "With spin–orbit coupling a gap in r²SCAN+rVV10 is usually too narrow, unless the bands are inverted, so it needn't be nearer the real one than the gap without.", "r²SCAN+rVV10 can choose the wrong magnetic order, or give one to a crystal that really has none."], "caution": "Some of these results are doubtful; see the notes after them.", "structure": {"cell": {"a": 6.694}, "sites": [["Gd", "4a", 0, 0, 0], ["Pd", "4c", 0.25, 0.25, 0.25], ["Bi", "4b", 0.5, 0.5, 0.5]], "relaxed_in": "r²SCAN+rVV10", "starting_structure": "a calculated one from the Materials Project"}, "values": {"has_imaginary_modes": false, "highest_frequency_cm-1": 146, "optical_frequencies_at_gamma_cm-1": [121, 121, 121, 138, 138, 138], "frequencies_at_zone_boundary_cm-1": {"L": [64, 64, 94, 101, 102, 126, 135, 139, 139], "X": [76, 76, 77, 90, 90, 121, 138, 145, 145]}, "dispersion_cm-1": {"(ζ, 0, 0)": {"ζ = 0": [0, 0, 0, 121, 121, 121, 138, 138, 138], "ζ = 1/4*": [24, 24, 46, 117, 118, 118, 139, 140, 140], "ζ = 1/2": [46, 46, 84, 104, 110, 110, 142, 143, 143], "ζ = 3/4*": [64, 64, 86, 99, 99, 111, 140, 144, 144], "ζ = 1": [76, 76, 77, 90, 90, 121, 138, 145, 145]}, "(ζ, ζ, 0)": {"ζ = 0": [0, 0, 0, 121, 121, 121, 138, 138, 138], "ζ = 1/4*": [34, 34, 63, 112, 116, 117, 138, 140, 144], "ζ = 1/2": [62, 63, 90, 103, 103, 117, 136, 138, 146], "ζ = 3/4*": [76, 79, 80, 88, 95, 125, 137, 142, 142], "ζ = 1": [76, 76, 77, 90, 90, 121, 138, 145, 145]}, "(ζ, ζ, ζ)": {"ζ = 0": [0, 0, 0, 121, 121, 121, 138, 138, 138], "ζ = 1/8*": [21, 21, 40, 117, 119, 119, 138, 138, 141], "ζ = 1/4*": [40, 40, 75, 110, 114, 114, 139, 139, 144], "ζ = 3/8*": [56, 57, 94, 106, 106, 113, 139, 139, 142], "ζ = 1/2": [64, 64, 94, 101, 102, 126, 135, 139, 139]}}, "density_of_states": {"bin_width_cm-1": 10, "percent_of_modes": [0, 0, 1, 1, 2, 4, 7, 10, 6, 11, 11, 8, 5, 14, 19]}, "mean_frequency_cm-1": 106, "mean_frequency_by_element_cm-1": {"Gd": 109, "Pd": 113, "Bi": 94}, "debye_temperature_of_the_mean_frequency_K": 203, "widest_gap_cm-1": 0, "zero_point_energy_meV_per_atom": 19.6, "vibrational_free_energy_meV_per_atom": {"50 K": 19, "100 K": 12, "200 K": -16, "298 K": -55, "600 K": -221, "1000 K": -501}, "vibrational_entropy_J_per_K_mol_atoms": {"50 K": 6.6, "100 K": 18.3, "200 K": 33.8, "298 K": 43.4, "600 K": 60.6, "1000 K": 73.3}, "isochoric_heat_capacity_J_per_K_mol_atoms": {"50 K": 12.5, "100 K": 20.5, "200 K": 23.7, "298 K": 24.4, "600 K": 24.8, "1000 K": 24.9}, "isochoric_specific_heat_at_298_K_J_per_g_K": 0.155, "mean_on_site_force_constant_N_per_m": {"Gd": 119, "Pd": 86, "Bi": 120}, "rms_displacement_along_one_axis_at_298_K_Å": {"Gd": 0.079, "Pd": 0.091, "Bi": 0.078}, "rms_displacement_along_one_axis_at_0_K_Å": {"Gd": 0.033, "Pd": 0.04, "Bi": 0.031}}, "ground_state": {"method": "r²SCAN+rVV10", "program": "dft", "energy_above_hull_meV_per_atom": 0, "magnetic_order": "antiferromagnetic"}, "notes_on_the_results": {"notes": ["With so small a gap the electrons are smeared by 0.15 eV, as a metal's are, which can put some of them across it.", "The zone's boundary is listed only where a wave doubles the cell. The softest mode there has 37% of its kinetic energy on Pd, 37% on Bi and 26% on Gd, and moves the atoms mostly across the wavevector. Pd moves furthest.", "The spectrum has no gap wider than 6 cm⁻¹.", "The forces are those of its calculated antiferromagnetic order at 0 K."]}, "run_times": {"this_property": ["r²SCAN+rVV10 single point, 44 runs (spin-polarised): from 15 s (6 atoms, 864 k-points) to 8.8 min (24 atoms, 216 k-points) on 16 vCPUs, summing to 2.3 h.", "phonopy, phonon spectrum and thermal properties from given force constants (3 atoms): 2 s on 4 vCPUs (AMD EPYC).", "phonopy, phonon density of states from given force constants (3 atoms): 2 s on 4 vCPUs (AMD EPYC).", "phonopy, phonon dispersion from given force constants (3 atoms): 2 s on 4 vCPUs (AMD EPYC).", "Together these used 37 vCPU-hours."]}}